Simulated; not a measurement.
{"material": "amorphous SiO₂/largely crystalline HfO₂ with an oxide layer of 75% Tc and 25% Be", "family": "dipole layers between amorphous silica and largely crystalline hafnia", "design": {"dopant": "Be", "codopant": "Tc", "share": 75}, "added_cations_1e14_per_cm2": {"Be": 1.81, "Tc": 5.44}, "method": "Learned potentials made this structure. NEP89 quenched the two films, and PET-MAD relaxed them, and then, with every mass set to 25 u, melted the middle of the stack at 5000 K, held it at 3200 K for 4.5 ps, cooled it to 1400 K in 9 ps and then to 100 K, and relaxed it. r²SCAN at 500 eV (PAW, Γ point, dipole correction) then relaxed it for up to 12 steps, towards 0.12 eV/Å. Atoms tagged 0 stayed where the potentials put them, and those tagged 2 moved as one body. The undoped stacks' and crystalline oxides' values were calculated beforehand in the DFT code, with the same PAW files. A threshold shift is the vacuum step of a blank, which is the same stack with a layer of HfO₂, less this stack's. In trials with Tc alone, no chain of bonds joined the silica to the hafnia in 8 of 11 cells. The shift of such a cell is that of two separate faces with the oxide between them, and not of a bonded gate stack.", "check_against_measurements": "This method missed its check: for six elements, differences between mean shifts were 0.32 V off, where 0.25 was allowed and predicting no change gives 0.44. That supports a large change's direction, and not its size. The other quantities are unchecked. No measured shift was compared for Be. No measured shift was compared for Tc.", "limits": "There is no silicon channel, gate metal or fixed charge, and the layer was put at the interface by hand. The potentials have no explicit long-range electrostatics. PET-MAD's energies favour large dipoles more than r²SCAN's do, so it probably exaggerates differences between layers. The slab's free faces can set its gap. The melt's height is fixed by an assumed volume for each oxide, which the added thickness mostly repeats.", "note": "This is one small glass. Its step scatters from glass to glass by 0.6 to 1.2 V, depending on the layer, so only the mean of many is a prediction. A state's shares are as the DFT code divides it among the atoms, and another division would give other shares.", "zero_of_the_shifts": "The blank only adds HfO₂ to HfO₂, which should shift nothing, yet its vacuum step lies 0.26 ± 0.05 V from that of the stack with no layer, for an unknown cause. So the zero of these shifts is unsure by about that much, and those from the blank were mostly more negative than the measured ones.", "r2SCAN": {"vacuum_step_hafnia_less_silica_eV": -1.981, "slab_gap_eV": 0.217, "highest_filled_state_shares": {"O": 0.39, "Si": 0.0, "Hf": 0.03, "Tc": 0.57, "Be": 0.0}, "lowest_empty_state_shares": {"O": 0.49, "Si": 0.0, "Hf": 0.02, "Tc": 0.49, "Be": 0.01}, "threshold_shift_V": 1.015, "largest_force_left_eV_per_angstrom": 0.103, "dopants": {"Be": {"effective_coordination_number": 3.0, "oxygen_bond_angstrom": 1.566, "share_of_its_oxygens_on_Si": 0.14, "share_of_its_oxygens_on_Hf": 0.57}, "Tc": {"effective_coordination_number": 3.92, "oxygen_bond_angstrom": 1.732, "share_of_its_oxygens_on_Si": 0.04, "share_of_its_oxygens_on_Hf": 0.5}}, "Si_O_Si_bridges": 46, "oxygens_on_one_Si": 4, "O_O_bonds": 1}, "HSE06_on_that_structure": {"vacuum_step_hafnia_less_silica_eV": -1.996, "slab_gap_eV": 1.041}, "structure_from_the_learned_potentials": {"cell_angstrom": [10.5, 10.5, 31.0], "elements": "O Si Si Si O O O Si O O O O O O O Si O O Si Si O O Si O O Si O O Si O Si O Si O Si O O O Si O O O O O Si Si O O O Si O O O O Si O O Si O O O O O Si O Si O Si Si Si O O O O Hf O O O Hf Hf O Hf O Hf Hf O O Hf O O O O Hf O O O O Hf Hf O O O Hf O O Hf O O O O Hf O Hf Hf O O Hf Hf Hf O O O O O O O O O Hf O O Hf Hf Hf Hf O O O O Hf O O O O Tc O O O O O O O O Tc O O O O O O O Be O Tc O O Be O O Tc O Tc O O Tc", "tags": "0001010110010101001110110111000101111000000100001001010101111010110001011212121111122222121211121222222211212221121212112122121111212212112221111111111111111111111111111111111", "positions_angstrom": [[7.743, 0.365, 5.49], [9.655, 6.299, 8.109], [7.18, 1.645, 6.365], [8.706, 6.882, 11.118], [1.966, 5.513, 5.692], [2.662, 3.839, 9.67], [10.245, 7.582, 7.324], [2.184, 9.074, 10.208], [2.019, 1.529, 10.822], [6.762, 8.245, 5.296], [7.498, 1.3, 7.943], [0.763, 9.825, 10.549], [8.402, 5.485, 7.458], [2.678, 8.636, 15.986], [0.429, 5.288, 8.03], [9.496, 0.294, 13.706], [3.124, 0.401, 6.716], [3.268, 7.054, 7.454], [3.872, 6.825, 10.972], [2.282, 3.089, 11.082], [6.053, 4.233, 13.053], [9.973, 4.476, 5.738], [4.831, 4.089, 11.926], [5.909, 10.039, 12.066], [5.882, 6.712, 7.283], [7.217, 4.192, 11.838], [10.068, 6.924, 12.028], [7.402, 10.259, 10.014], [1.796, 0.036, 7.586], [5.55, 1.588, 6.166], [4.544, 6.226, 8.041], [2.416, 7.502, 10.591], [3.195, 3.532, 8.133], [9.249, 6.786, 9.59], [10.018, 2.606, 11.896], [10.316, 1.598, 13.131], [6.131, 7.71, 18.051], [1.057, 1.199, 8.481], [6.973, 10.341, 8.492], [4.412, 6.795, 5.156], [4.245, 4.676, 7.659], [9.366, 8.758, 5.304], [4.045, 2.17, 8.242], [3.915, 5.426, 11.744], [7.913, 9.271, 5.885], [8.308, 4.665, 6.061], [7.144, 5.593, 5.257], [2.264, 9.379, 8.632], [0.838, 3.598, 11.724], [2.872, 6.86, 5.877], [5.365, 10.351, 8.134], [5.995, 3.75, 10.775], [7.734, 9.245, 7.533], [4.702, 6.607, 9.599], [6.051, 6.814, 5.671], [9.922, 1.702, 10.525], [7.751, 3.126, 6.035], [7.415, 9.726, 11.536], [9.55, 6.837, 13.416], [4.59, 7.821, 12.037], [8.075, 2.344, 17.492], [1.903, 3.441, 7.121], [8.548, 3.294, 12.063], [0.908, 4.65, 6.598], [7.739, 5.637, 11.409], [4.441, 9.421, 12.124], [0.64, 10.018, 6.615], [0.274, 8.526, 6.124], [4.538, 0.976, 7.284], [0.744, 0.904, 10.063], [1.712, 7.989, 5.486], [8.367, 0.005, 12.554], [1.929, 3.974, 18.255], [2.162, 5.757, 24.023], [1.744, 4.206, 20.349], [10.135, 2.262, 23.816], [8.636, 7.346, 18.674], [2.162, 9.257, 24.026], [9.873, 2.252, 21.749], [9.868, 9.302, 21.759], [3.028, 1.264, 18.915], [4.484, 5.737, 21.658], [6.229, 9.217, 20.33], [3.628, 9.256, 25.423], [6.292, 0.513, 24.321], [7.408, 2.264, 24.024], [4.88, 5.762, 23.839], [6.292, 7.511, 24.321], [6.052, 3.971, 22.088], [4.923, 0.51, 25.796], [6.075, 0.34, 18.13], [7.738, 4.013, 25.84], [4.66, 9.225, 21.696], [3.456, 7.529, 21.988], [0.735, 0.518, 22.198], [7.405, 9.262, 24.026], [8.718, 0.5, 21.55], [3.628, 2.256, 25.423], [8.885, 2.261, 25.404], [10.177, 7.511, 25.77], [7.737, 0.514, 25.839], [10.133, 5.76, 23.816], [3.627, 5.756, 25.421], [4.88, 9.262, 23.84], [3.192, 9.202, 20.183], [4.748, 2.25, 21.773], [2.48, 7.506, 25.839], [0.714, 7.557, 22.18], [2.48, 4.006, 25.839], [4.923, 7.508, 25.796], [1.048, 0.506, 24.304], [9.588, 4.451, 18.321], [7.0, 7.234, 20.294], [1.048, 4.006, 24.301], [0.745, 4.047, 22.143], [2.48, 0.506, 25.844], [1.948, 7.55, 20.524], [8.885, 5.76, 25.403], [9.683, 5.766, 21.752], [0.402, 9.813, 17.179], [10.178, 4.008, 25.772], [0.235, 1.904, 17.182], [10.176, 0.511, 25.772], [4.923, 4.01, 25.797], [0.639, 9.319, 20.213], [4.881, 2.263, 23.84], [3.469, 0.64, 21.763], [6.005, 0.866, 14.735], [7.101, 0.538, 20.128], [8.005, 5.38, 20.54], [2.163, 2.255, 24.025], [9.152, 0.555, 17.062], [1.047, 7.507, 24.301], [8.884, 9.26, 25.404], [1.956, 0.404, 20.448], [7.407, 5.762, 24.024], [5.997, 7.45, 22.158], [0.468, 5.817, 20.251], [7.738, 7.511, 25.838], [6.292, 4.012, 24.322], [10.133, 9.261, 23.816], [8.583, 0.094, 18.918], [6.034, 0.564, 22.139], [3.445, 3.758, 21.464], [4.84, 10.245, 15.111], [7.782, 6.472, 16.131], [3.416, 9.843, 10.97], [5.454, 1.899, 19.901], [3.843, 9.926, 13.599], [4.005, 0.419, 16.518], [7.778, 8.17, 11.418], [5.525, 6.01, 20.078], [8.206, 9.189, 16.571], [1.227, 8.328, 16.778], [3.609, 3.032, 12.059], [8.698, 7.678, 21.503], [2.547, 2.713, 15.831], [2.958, 5.835, 20.224], [4.912, 2.867, 17.339], [5.618, 8.811, 15.513], [0.455, 4.405, 15.868], [10.181, 8.008, 14.14], [10.374, 9.474, 13.954], [7.66, 7.685, 17.273], [0.803, 2.241, 20.265], [0.198, 7.45, 15.691], [7.495, 4.105, 21.39], [8.776, 3.91, 22.261], [6.827, 4.658, 18.156], [4.667, 1.425, 18.12], [8.878, 0.784, 15.122], [8.115, 3.698, 18.611], [8.023, 2.729, 20.216], [1.575, 7.484, 18.244], [1.279, 3.267, 16.774]]}, "structure_after_r2SCAN": {"cell_angstrom": [10.5, 10.5, 31.0], "elements": "O Si Si Si O O O Si O O O O O O O Si O O Si Si O O Si O O Si O O Si O Si O Si O Si O O O Si O O O O O Si Si O O O Si O O O O Si O O Si O O O O O Si O Si O Si Si Si O O O O Hf O O O Hf Hf O Hf O Hf Hf O O Hf O O O O Hf O O O O Hf Hf O O O Hf O O Hf O O O O Hf O Hf Hf O O Hf Hf Hf O O O O O O O O O Hf O O Hf Hf Hf Hf O O O O Hf O O O O Tc O O O O O O O O Tc O O O O O O O Be O Tc O O Be O O Tc O Tc O O Tc", "tags": "0001010110010101001110110111000101111000000100001001010101111010110001011212121111122222121211121222222211212221121212112122121111212212112221111111111111111111111111111111111", "positions_angstrom": [[7.743, 0.365, 5.49], [9.655, 6.299, 8.109], [7.18, 1.645, 6.365], [8.729, 6.909, 11.114], [1.966, 5.513, 5.692], [2.668, 3.855, 9.662], [10.245, 7.582, 7.324], [2.19, 9.091, 10.209], [2.019, 1.553, 10.825], [6.762, 8.245, 5.296], [7.498, 1.3, 7.943], [0.773, 9.849, 10.555], [8.402, 5.485, 7.458], [2.621, 8.734, 15.938], [0.429, 5.288, 8.03], [9.475, 0.372, 13.649], [3.124, 0.401, 6.716], [3.268, 7.054, 7.454], [3.866, 6.848, 10.968], [2.286, 3.113, 11.071], [6.046, 4.241, 13.041], [9.973, 4.476, 5.738], [4.827, 4.127, 11.913], [5.919, 10.034, 12.077], [5.882, 6.712, 7.283], [7.207, 4.238, 11.829], [10.152, 6.953, 11.931], [7.399, 10.253, 10.005], [1.796, 0.036, 7.586], [5.55, 1.588, 6.166], [4.544, 6.226, 8.041], [2.411, 7.52, 10.592], [3.195, 3.532, 8.133], [9.215, 6.788, 9.576], [10.011, 2.659, 11.861], [10.298, 1.687, 13.128], [5.983, 7.813, 17.874], [1.057, 1.199, 8.481], [6.973, 10.341, 8.492], [4.412, 6.795, 5.156], [4.245, 4.676, 7.659], [9.366, 8.758, 5.304], [4.045, 2.17, 8.242], [3.901, 5.455, 11.754], [7.913, 9.271, 5.885], [8.308, 4.665, 6.061], [7.144, 5.593, 5.257], [2.264, 9.379, 8.632], [0.838, 3.636, 11.689], [2.872, 6.86, 5.877], [5.365, 10.351, 8.134], [5.989, 3.846, 10.745], [7.734, 9.245, 7.533], [4.697, 6.613, 9.598], [6.051, 6.814, 5.671], [9.927, 1.722, 10.514], [7.751, 3.126, 6.035], [7.419, 9.75, 11.529], [9.806, 6.84, 13.349], [4.584, 7.842, 12.029], [7.92, 2.443, 17.31], [1.903, 3.441, 7.121], [8.534, 3.328, 12.009], [0.908, 4.65, 6.598], [7.751, 5.698, 11.488], [4.435, 9.443, 12.12], [0.64, 10.018, 6.615], [0.274, 8.526, 6.124], [4.538, 0.976, 7.284], [0.75, 0.922, 10.063], [1.712, 7.989, 5.486], [8.367, 0.09, 12.494], [1.804, 4.056, 18.116], [1.931, 5.796, 23.872], [1.546, 4.238, 20.219], [9.904, 2.301, 23.665], [8.447, 7.311, 18.511], [1.932, 9.297, 23.874], [9.661, 2.274, 21.596], [9.66, 9.365, 21.591], [2.826, 1.296, 18.791], [4.29, 5.779, 21.498], [6.026, 9.252, 20.184], [3.398, 9.295, 25.272], [6.062, 0.552, 24.17], [7.178, 2.304, 23.872], [4.65, 5.802, 23.688], [6.062, 7.55, 24.17], [5.85, 4.017, 21.946], [4.693, 0.549, 25.644], [5.972, 0.464, 17.986], [7.508, 4.052, 25.689], [4.458, 9.279, 21.542], [3.257, 7.575, 21.864], [0.519, 0.564, 22.049], [7.175, 9.302, 23.875], [8.506, 0.551, 21.386], [3.398, 2.295, 25.272], [8.655, 2.3, 25.253], [9.947, 7.551, 25.619], [7.506, 0.553, 25.688], [9.903, 5.8, 23.665], [3.397, 5.796, 25.27], [4.65, 9.301, 23.689], [3.008, 9.239, 20.054], [4.526, 2.282, 21.617], [2.25, 7.545, 25.688], [0.494, 7.591, 22.042], [2.25, 4.046, 25.688], [4.693, 7.547, 25.645], [0.818, 0.546, 24.153], [9.45, 4.481, 18.235], [6.799, 7.282, 20.122], [0.818, 4.045, 24.15], [0.544, 4.096, 22.006], [2.249, 0.545, 25.693], [1.76, 7.599, 20.413], [8.655, 5.799, 25.252], [9.476, 5.814, 21.594], [0.381, 9.958, 17.132], [9.948, 4.047, 25.621], [0.071, 2.07, 17.017], [9.945, 0.55, 25.62], [4.693, 4.049, 25.646], [0.452, 9.351, 20.071], [4.651, 2.302, 23.689], [3.251, 0.685, 21.631], [5.954, 1.088, 14.565], [6.857, 0.582, 19.91], [7.795, 5.425, 20.403], [1.932, 2.294, 23.874], [9.071, 0.619, 16.969], [0.817, 7.547, 24.15], [8.654, 9.3, 25.252], [1.78, 0.461, 20.267], [7.177, 5.801, 23.873], [5.795, 7.476, 22.004], [0.267, 5.846, 20.107], [7.508, 7.55, 25.687], [6.062, 4.051, 24.171], [9.903, 9.3, 23.665], [8.446, 0.188, 18.792], [5.813, 0.602, 21.99], [3.235, 3.794, 21.333], [4.911, 10.374, 15.017], [7.606, 6.562, 15.914], [3.432, 9.863, 10.945], [5.244, 1.97, 19.763], [3.82, 9.97, 13.568], [3.966, 0.563, 16.374], [7.839, 8.209, 11.461], [5.32, 6.064, 19.91], [8.215, 9.211, 16.49], [1.162, 8.453, 16.709], [3.616, 3.059, 12.041], [8.498, 7.73, 21.33], [2.393, 2.851, 15.66], [2.753, 5.878, 20.115], [4.759, 3.036, 17.219], [5.709, 8.943, 15.422], [0.347, 4.596, 15.759], [10.24, 8.098, 14.057], [10.377, 9.568, 13.891], [7.513, 7.734, 17.102], [0.579, 2.3, 20.116], [0.114, 7.596, 15.637], [7.288, 4.154, 21.243], [8.57, 3.933, 22.098], [6.72, 4.792, 17.969], [4.49, 1.579, 17.934], [8.792, 0.82, 15.046], [7.946, 3.764, 18.436], [7.792, 2.808, 20.016], [1.456, 7.556, 18.145], [1.144, 3.407, 16.619]]}, "run_times": ["melt and quench of 2 cells with the learned potential PET-MAD, 64 runs (175 atoms): 2,237 to 7,540 s each on 4 vCPUs (AMD EPYC, Intel Xeon).", "r²SCAN relaxation, 126 runs (175 atoms): 213 to 1,659 s each on 16 vCPUs (AMD EPYC, Intel Xeon).", "HSE06 single point, 3 runs (175 atoms): 982 to 1,616 s each on 16 vCPUs (AMD EPYC, Intel Xeon)."]}